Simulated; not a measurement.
{"formula": "TmTe", "space_group": "Fm-3m", "property": "the elastic constants, and the bulk, shear and Young's moduli", "method": {"name": "small strains, starting from the crystal as relaxed in LDA+U (U = 5 eV on Tm)", "program": "our DFT code", "run_in": "LDA+U", "as_run": ["Our DFT code strained the relaxed crystal, in LDA+U."], "in_general": "The cell is strained slightly along each independent direction, its atoms are relaxed, and the elastic constants are read from the stresses, in the ground state's own method and magnetic order. The moduli are Hill's means for a dense polycrystal at 0 K. They say how a perfect crystal gives at first, and nothing of when it yields or breaks. Our DFT code, VASP or ABINIT gives the forces and stresses, and our own scripts fit the constants to them. Outside our DFT code they also relax the atoms, and they correct VASP's stress for its cutoff.", "caveats": ["Its ground states have the 4f electrons of Tm in the valence, without multiplets, so a moment is a spin moment alone. The real Tm²⁺ ion also has a larger orbital moment."]}, "notes": ["Our DFT code strained the relaxed crystal, in LDA+U."], "values": {"bulk_modulus_in_GPa": 46, "shear_modulus_in_GPa": 32, "Young's_modulus_in_GPa": 77}, "structure": {"cell": {"a": 6.184}, "sites": [["Tm", "4a", 0, 0, 0], ["Te", "4b", 0.5, 0.5, 0.5]], "relaxed_in": "LDA+U (U = 5 eV on Tm)", "starting_structure": "a measured one from the Crystallography Open Database"}, "notes_on_the_results": {"notes": ["Elastic constants in GPa (atoms relaxed under strains of about 2%): C₁₁ = 121, C₁₂ = 8.4, C₄₄ = 21.0.", "A polycrystal, by Hill's mean: bulk modulus 46.1 GPa, shear modulus 31.6 GPa, Young's modulus 77.1 GPa, Poisson's ratio 0.22."]}, "run_times": {"this_calculation": ["Our DFT code, LDA+U relaxation in a fixed cell for the elastic constants, 2 runs (2 atoms, 19×19×19 k-mesh, spin-polarised, 1 step): 15 to 20 s each on 16 vCPUs (AMD EPYC).", "Our DFT code, LDA+U relaxation in a fixed cell for the elastic constants (2 atoms, 19×19×19 k-mesh, spin-polarised, 1 step): 15 s on 4 vCPUs (AMD EPYC).", "Together these used 10 vCPU-minutes."]}}